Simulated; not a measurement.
{"material": "amorphous Ta₉₃W₇ oxide", "family": "optical oxide films and glasses", "design": {"base": "Ta", "second": "W", "second_percent": 7, "third": null, "third_percent": 0, "fourth": null, "fourth_percent": 0}, "nominal_atomic_percent": {"O": 71.71, "Ta": 26.31, "W": 1.98}, "method": "One cell of this glass, which learned potentials quenched from the melt and DFT then relaxed. One cell's values scatter about the glass's. Springs kept the hot anions from pairing. So fast a quench leaves more disorder than a real glass has, and the composition may really crystallise or unmix. VASP then calculated the cells in r²SCAN+rVV10 at one k-point, without spin. A cell counts as relaxed if no force is over 0.15 eV/Å. A learned potential proposes how the ions follow a strain or a field, and directions in which it slides are pinned. That can leave one cell's modulus a fifth too high. The moduli are Voigt's averages, an upper bound. Neighbours are counted within 1.32 times the cation's usual distance to its three nearest anions, and their means are over the cations. The mean bond length averages each kind of bond's median. The formation energy is from the elements' crystals and molecules, whose runs had their own cutoff and k-meshes, with no correction. The electrons' responses are plain r²SCAN's. The spectrum is of independent electrons on a finer mesh, with the empty bands raised by HSE06's shift. Tauc's line is fitted where α is 30,000 to 200,000 per cm, and no gap is given where it ends well below the cells' lowest transitions. The index is at 633 nm, from ε∞ in a finite field, with that spectrum's dispersion.", "check_against_measurements": {"summary": "Against measurements on dense films and bulk glasses of oxides and oxynitrides, this method's mean error, and its root-mean-square error in a change, were: density 1% low and 5% (45 cases); Young's modulus 18% low and 21% (29 cases); index 1% high and 3% (34 cases); dielectric constant κ 3% low and 37% (76 cases); Tauc gap 13% low and 23% (31 cases, and 1 with no value). Over amorphous materials of all sorts, they were 1% high and 2% for 50 bond lengths, and 1% high and 13% for 53 coordination numbers. No formation energy or thermal conductivity was compared.", "properties": {"density": {"bar": "met", "least_change_taken_as_resolved": "12%"}, "Young's modulus": {"bar": "missed, with an error in a change of 21% (23% among films), against a bar of 11% and 64% for predicting no change", "least_change_taken_as_resolved": "26%"}, "refractive index": {"bar": "missed, with an error in a change of 4.1% among films, against a bar of 3.5% and 19% for predicting no change", "least_change_taken_as_resolved": "7%"}, "dielectric constant κ": {"bar": "missed, with an error in a change of 37% (45% among films), against a bar of 15% and 90% for predicting no change", "least_change_taken_as_resolved": "57%"}, "Tauc gap": {"bar": "missed, with an error in a change of 23%, against a bar of 9% and 39% for predicting no change", "least_change_taken_as_resolved": "26%"}, "mean bond length": {"bar": "missed, with an error in a change of 2.7% among films, against a bar of 2% and 22% for predicting no change", "least_change_taken_as_resolved": "4%"}, "mean coordination number": {"bar": "missed, with an error in a change of 13% (15% among films), against a bar of 10% and 69% for predicting no change", "least_change_taken_as_resolved": "17%"}}}, "atoms_in_the_cell": {"O": 71, "Ta": 26, "W": 2}, "density_g_per_cm3": 7.633, "youngs_modulus_gpa": 99.684, "mean_coordination": 5.643, "mean_bond_length_angstrom": 1.95, "formation_energy_ev_per_atom": -2.977, "bulk_modulus_gpa": 70.519, "shear_modulus_gpa": 39.419, "failures": [], "structure_from_the_learned_potential": {"cubic_cell_side_angstrom": 11.171, "positions_angstrom": {"O": [[8.916, 1.813, 7.337], [4.245, 8.029, 3.613], [9.565, 8.038, 0.495], [9.52, 7.856, 8.509], [11.114, 10.174, 5.232], [10.897, 3.194, 2.935], [4.558, 9.177, 9.163], [2.323, 6.529, 0.604], [1.951, 0.493, 7.531], [8.832, 6.387, 6.665], [1.656, 8.459, 2.764], [9.426, 5.536, 3.747], [3.211, 10.907, 1.755], [2.287, 4.611, 8.401], [2.428, 3.043, 6.175], [4.739, 8.258, 6.493], [7.987, 1.691, 9.777], [0.116, 5.016, 7.053], [8.804, 4.118, 8.403], [2.488, 6.789, 6.688], [5.985, 4.028, 1.22], [6.491, 1.654, 0.926], [0.215, 0.763, 10.031], [0.066, 10.672, 2.678], [1.474, 3.833, 10.938], [6.288, 10.899, 7.685], [0.037, 5.487, 1.836], [9.364, 0.943, 1.012], [2.078, 1.075, 4.033], [6.768, 1.273, 4.12], [5.774, 10.821, 10.627], [0.962, 1.603, 1.311], [1.973, 9.142, 7.928], [8.019, 10.152, 9.975], [0.175, 9.084, 9.918], [2.66, 5.977, 3.138], [7.023, 8.072, 3.344], [11.087, 7.428, 4.948], [6.455, 2.528, 6.585], [8.964, 6.096, 10.034], [5.875, 10.009, 4.928], [8.037, 5.631, 1.511], [6.905, 7.747, 0.528], [10.541, 10.694, 7.71], [8.138, 10.946, 5.932], [2.489, 3.428, 2.329], [8.281, 3.057, 2.573], [4.318, 0.874, 5.89], [3.923, 4.409, 10.71], [11.146, 3.046, 8.943], [6.69, 4.87, 7.633], [2.501, 10.65, 10.092], [0.93, 4.887, 4.827], [9.722, 1.032, 4.197], [9.909, 3.518, 0.391], [6.933, 7.864, 8.504], [4.882, 6.395, 1.498], [6.386, 5.64, 10.115], [0.508, 6.337, 9.915], [9.655, 8.565, 3.017], [3.365, 6.788, 9.259], [4.118, 4.793, 6.132], [5.787, 2.792, 9.364], [4.559, 1.994, 2.757], [9.426, 3.967, 5.729], [6.263, 6.357, 5.33], [3.912, 8.743, 0.71], [3.785, 1.591, 0.203], [0.062, 1.822, 6.249], [7.679, 10.244, 1.555], [6.092, 3.923, 4.114]], "Ta": [[2.787, 1.501, 2.304], [7.435, 2.825, 8.255], [6.43, 2.58, 2.826], [2.336, 5.443, 10.206], [3.149, 7.481, 2.013], [7.756, 0.472, 0.033], [2.496, 1.269, 5.939], [2.12, 4.984, 6.613], [10.321, 3.216, 7.223], [3.435, 8.072, 7.892], [1.308, 4.702, 2.962], [0.148, 2.574, 10.757], [0.878, 10.611, 8.865], [5.635, 8.116, 4.748], [6.413, 9.65, 9.03], [9.933, 0.303, 6.045], [9.51, 4.459, 2.112], [10.165, 5.779, 5.46], [5.885, 4.613, 5.88], [6.3, 0.437, 5.777], [10.508, 1.189, 2.516], [8.117, 8.522, 1.861], [0.114, 8.963, 3.775], [8.032, 6.284, 8.429], [5.019, 2.956, 11.041], [3.905, 10.481, 0.028]], "W": [[10.343, 7.556, 10.073], [6.407, 5.964, 0.665]]}}, "structure_relaxed_by_dft": {"cubic_cell_side_angstrom": 11.054, "positions_angstrom": {"O": [[8.845, 1.785, 7.184], [4.087, 7.72, 3.693], [9.571, 7.835, 0.562], [9.432, 7.496, 8.353], [10.965, 10.073, 5.231], [10.787, 3.166, 2.824], [4.519, 9.211, 9.161], [2.2, 6.648, 0.488], [1.933, 0.591, 7.752], [8.544, 6.273, 6.509], [1.64, 8.303, 2.778], [9.285, 5.547, 3.757], [3.661, 10.985, 1.729], [2.271, 4.546, 8.383], [2.259, 3.026, 6.16], [4.747, 8.19, 6.528], [8.028, 1.671, 9.596], [0.096, 4.998, 7.029], [8.749, 4.084, 8.279], [2.467, 6.772, 6.675], [6.241, 4.075, 0.933], [6.55, 1.604, 0.828], [0.23, 0.74, 10.082], [0.001, 10.542, 2.69], [1.399, 3.754, 0.051], [6.208, 10.963, 7.616], [0.031, 5.47, 1.899], [9.442, 1.16, 0.894], [2.194, 0.63, 4.17], [6.346, 1.279, 3.887], [5.962, 10.593, 10.564], [1.127, 1.5, 1.5], [1.972, 9.137, 7.803], [8.125, 10.051, 9.679], [0.111, 8.819, 9.758], [2.79, 5.634, 2.754], [6.852, 8.119, 3.283], [10.967, 7.418, 5.057], [6.418, 2.522, 6.372], [8.622, 6.032, 10.064], [5.574, 9.957, 4.863], [7.945, 5.905, 1.612], [6.85, 7.794, 0.37], [10.371, 10.559, 7.724], [7.939, 10.801, 5.79], [2.428, 3.085, 3.313], [8.198, 3.107, 2.591], [4.207, 0.96, 6.004], [3.835, 4.285, 10.697], [11.038, 3.018, 8.929], [6.602, 4.751, 7.483], [2.304, 10.197, 10.254], [0.973, 5.049, 4.799], [9.513, 1.048, 4.196], [9.677, 3.718, 0.319], [6.857, 7.858, 8.267], [4.871, 6.33, 1.291], [6.147, 5.789, 9.737], [0.395, 6.009, 9.836], [9.538, 8.349, 3.068], [3.315, 6.725, 9.224], [4.024, 4.727, 6.036], [5.844, 2.875, 9.295], [4.423, 2.432, 1.919], [9.457, 3.871, 5.599], [6.194, 6.284, 5.244], [4.027, 8.683, 0.888], [3.914, 1.277, 10.568], [0.108, 1.689, 6.196], [7.957, 10.129, 1.458], [5.868, 3.932, 3.913]], "Ta": [[2.723, 1.373, 2.493], [7.352, 2.804, 8.116], [6.366, 2.652, 2.611], [2.305, 5.327, 10.17], [3.118, 7.398, 1.955], [7.823, 0.42, 11.005], [2.35, 1.227, 6.055], [2.096, 4.969, 6.584], [10.269, 3.17, 7.126], [3.413, 8.026, 7.876], [1.315, 4.561, 3.034], [0.004, 2.58, 10.714], [0.838, 10.453, 8.902], [5.534, 8.028, 4.707], [6.438, 9.622, 8.875], [9.745, 0.237, 6.057], [9.358, 4.609, 2.039], [10.001, 5.802, 5.461], [5.785, 4.525, 5.721], [6.119, 0.484, 5.658], [10.359, 1.217, 2.576], [8.064, 8.327, 1.817], [0.1, 8.86, 3.769], [7.806, 6.198, 8.347], [4.926, 2.779, 10.948], [3.969, 10.326, 10.973]], "W": [[10.2, 7.296, 9.984], [6.369, 5.959, 0.444]]}}, "run_times": ["melt and quench on the learned potential PET-MAD-S 1.6 (with VASP's single points, to correct its pressure), 6 runs (99 atoms): 5,469 to 10,273 s each on 4 vCPUs (AMD EPYC).", "r²SCAN+rVV10 relaxation in VASP, 6 runs (99 atoms): 626 to 1,846 s each on 16 vCPUs (AMD EPYC).", "r²SCAN response to a field in VASP, 4 runs (99 atoms): 2,292 to 5,263 s each on 16 vCPUs (AMD EPYC).", "r²SCAN+rVV10 force constants in VASP, 4 runs (99 atoms): 601 to 1,200 s each on 16 vCPUs (AMD EPYC, Intel Xeon).", "r²SCAN+rVV10 elastic constants in VASP, 6 runs (99 atoms): 913 to 1,977 s each on 16 vCPUs (AMD EPYC, Intel Xeon).", "HSE06 levels in VASP, 4 runs (99 atoms): 262 to 434 s each on 16 vCPUs (AMD EPYC, Intel Xeon).", "r²SCAN optical spectrum in VASP, 4 runs (99 atoms): 695 to 904 s each on 16 vCPUs (AMD EPYC).", "r²SCAN response to a field in VASP (again, by damped steps, as the Born charges had missed their sum rule) (99 atoms): 6,047 s on 16 vCPUs (AMD EPYC)."]}